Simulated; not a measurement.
{"formula": "C7H14N2O4", "space_group": "P-1", "property": "point defect", "of": {"defect": "H vacancy", "site_is_one_of": [["H", "2i", 0.0123, 0.8444, 0.7731], ["H", "2i", -0.0129, 0.1834, 0.9736], ["H", "2i", 0.0869, 0.7498, 0.2817], ["H", "2i", 0.1889, 0.1438, 0.0283], ["H", "2i", 0.2081, 0.6462, 0.8744], ["H", "2i", 0.2419, 0.4636, 0.9327], ["H", "2i", 0.2506, 0.0957, 0.7493], ["H", "2i", 0.2914, 0.4354, 0.5019], ["H", "2i", 0.2686, 0.4353, 0.2022], ["H", "2i", 0.3122, 0.014, 0.5493], ["H", "2i", 0.3724, 0.6403, 0.2871], ["H", "2i", 0.4067, 0.5362, 0.8415], ["H", "2i", 0.4152, 0.8735, 0.8296], ["H", "2i", 0.4642, 0.78, 0.6253]]}, "method": {"name": "HSE06 supercell at one k-point, with the atoms held where r²SCAN+rVV10 left them after a search in PBEsol, and corrected for its size", "program": "VASP 6.6.1, with our DFT code for the band gap and the permittivities, and pydefect 0.10.1 for the correction"}, "notes": ["Charges from +3 to −1 were calculated, in a supercell of 108 atoms whose images lie 9.1 Å apart. There, at one mean-value k-point, away from Γ, VASP relaxed ten defect structures with PBEsol, and then, with r²SCAN+rVV10, the best at each charge that the defect held. A relaxation stops, often at its first step in the second functional, once it is predicted to gain under 4 meV more in the first or 8 meV in the second, and that gain is counted. One that runs out of steps may have up to 50 meV left. The size correction (after Kumagai and Oba) uses a static permittivity of 3.4 to 4.1 by axis. Of the 14 sites that H has, only three were calculated.", "Only the nearest neighbours are listed, so longer bonds may be left out.", "The remaining notes are on the crystal's structure and ground state.", "In a crystal of molecules, the gap in r²SCAN+rVV10 was typically 35 to 45% narrower than by G₀W₀ in our tests."], "caution": "Some of these results are doubtful; see the notes after them.", "structure": {"cell": {"a": 7.296, "b": 8.163, "c": 8.73, "alpha": 114.78, "beta": 105.09, "gamma": 94.34}, "sites": [["C", "2i", 0.0194, 0.2191, 0.3693], ["C", "2i", 0.0244, 0.7358, 0.3763], ["C", "2i", 0.168, 0.3558, 0.5041], ["C", "2i", 0.2569, 0.5164, 0.8401], ["C", "2i", 0.2785, 0.9764, 0.6462], ["C", "2i", 0.3651, 0.9516, 0.1885], ["C", "2i", 0.445, 0.9065, 0.7283], ["H", "2i", 0.0123, 0.8444, 0.7731], ["H", "2i", -0.0129, 0.1834, 0.9736], ["H", "2i", 0.0869, 0.7498, 0.2817], ["H", "2i", 0.1889, 0.1438, 0.0283], ["H", "2i", 0.2081, 0.6462, 0.8744], ["H", "2i", 0.2419, 0.4636, 0.9327], ["H", "2i", 0.2506, 0.0957, 0.7493], ["H", "2i", 0.2914, 0.4354, 0.5019], ["H", "2i", 0.2686, 0.4353, 0.2022], ["H", "2i", 0.3122, 0.014, 0.5493], ["H", "2i", 0.3724, 0.6403, 0.2871], ["H", "2i", 0.4067, 0.5362, 0.8415], ["H", "2i", 0.4152, 0.8735, 0.8296], ["H", "2i", 0.4642, 0.78, 0.6253], ["O", "2i", 0.1249, 0.2353, 0.0017], ["O", "2i", 0.2347, 0.958, 0.0638], ["O", "2i", 0.3452, 0.8377, 0.2471], ["O", "2i", 0.3681, 0.5323, 0.3082], ["N", "2i", 0.0981, 0.8359, 0.5528], ["N", "2i", 0.1375, 0.3806, 0.6609]], "relaxed_in": "r²SCAN+rVV10", "starting_structure": "a measured one from the Crystallography Open Database"}, "values": {"host_band_gap_eV": 5.99, "stable_charges": [1, 0, -1], "transition_levels": [{"charges": "+1/0", "above_valence_band_eV": 1.39, "below_conduction_band_eV": 4.6}, {"charges": "0/-1", "above_valence_band_eV": 2.32, "below_conduction_band_eV": 3.67}]}, "ground_state": {"method": "r²SCAN+rVV10", "program": "our DFT code", "energy_above_hull_meV_per_atom": 138, "magnetic_order": "none"}, "notes_on_the_results": {"notes": ["VASP then ran HSE06 on three of the defect's structures and on the perfect cell, with the atoms held. Those are the states that were stable in r²SCAN or might become so, and the hybrid hasn't tested any other charge. The valence-band top is the perfect cell's highest level, moved by r²SCAN's step from its k-point to the true top, and the gap of 6.0 eV is HSE06's by our DFT code.", "As the Fermi level rises through the gap, the defect's charge goes from +1 to 0, then −1. (+1/0) lies 1.39 eV above the valence-band top and 4.60 eV below the conduction-band bottom. (0/−1) lies 2.32 eV above the valence-band top and 3.67 eV below the conduction-band bottom.", "Counting from the valence-band top, the study from r²SCAN+rVV10's energies, in the same gap, has (+1/0) at 1.25 eV; (0/−1) at 2.41 eV.", "At a charge of +1, one O atom nearby moves 1.1 Å, into the empty site, and then has 1 H at 1.03 Å, while one other O atom moves 0.7 Å towards the site. At a charge of 0, with one unpaired electron and 75% of the atoms' spin on one O, its nearest O (at first 0.98 Å away) moves about 0.35 Å inwards. At a charge of −1, its nearest O (at first 0.98 Å away) moves about 0.8 Å outwards, and one H and one O have formed a bond of 1.12 Å.", "At a charge of +1, HSE06 leaves a force of 0.9 eV/Å, net of any in the perfect cell, on an atom, so that state might gain up to some tenths of an eV by relaxing.", "It didn't settle on every site, so a lower one may have been missed.", "HSE06 often makes so wide a gap too narrow, by a few tenths of an eV or, in the widest, by over 2 eV, so levels may lie further from one edge or both than is given, and one just inside the true gap may be missed.", "The remaining notes are on the crystal's structure and ground state.", "Its volume ends 6% smaller than in the measured structure from which it began. The calculation leaves out thermal and zero-point expansion."], "on_the_method": {"known_error": "This sort of defect wasn't checked systematically, but donors' levels deeper than 0.1 eV were 0.3 eV from measured ones on average, and anion vacancies' 0.5 eV."}}, "run_times": {"this_property": ["Our DFT code, r²SCAN single point, 2 runs (54 atoms): 8 s (36 k-points) and 15 s (96 k-points) on 16 vCPUs (AMD EPYC).", "Our DFT code, r²SCAN single point with band energies, 3 runs (54 atoms): from 6 s (48 k-points, bands at 4 k-points) to 36 s (36 k-points, bands at 45 k-points) on 16 vCPUs, summing to 63 s.", "Our DFT code, HSE06 single point with band energies (54 atoms, 12 k-points, bands at 2 k-points): 1.9 min on 16 vCPUs (AMD EPYC).", "Our DFT code, r²SCAN DFPT Γ-point phonons, permittivity and Born charges with their ground state (54 atoms, 36 k-points, further k-points of its own for the field's response): 83 s on 16 vCPUs (AMD EPYC).", "pydefect, finite-size charge corrections, 9 runs: 2 to 4 s each on 4 vCPUs (AMD EPYC), summing to 25 s.", "Its runs, timed or not, include those on the perfect crystal, and the semilocal search for the defect's structures."]}}